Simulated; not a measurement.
{"formula": "Ta4V2Ga3C3", "space_group": "C2/c", "property": "plasma frequency and Fermi velocity", "method": {"name": "r²SCAN", "program": "The DFT code and BoltzTraP2 26.3.1", "known_error": "In our tests on 28 metals, its plasma frequencies missed the measured ones by 13% in the median and were mostly too high, most of all in the magnets Fe and FeSn, at 1.7 and 2.6 times the measured."}, "notes": ["BoltzTraP2 interpolated the bands from 4016 irreducible k-points. The sums over the Fermi surface are at 300 K, without spin–orbit coupling. The plasma frequency is Drude's, unscreened. All electrons are taken to have one mean free path λ, which isn't calculated. Correlations that make electrons heavier are left out."], "structure": {"cell": {"a": 9.181, "b": 5.298, "c": 13.567, "beta": 103.06}, "sites": [["Ta", "8f", 0.1142, 0.0839, 0.0924], ["Ta", "8f", 0.2194, 0.083, 0.4076], ["V", "8f", 0.0551, 0.4171, 0.9166], ["Ga", "4e", 0, 0.8878, 0.25], ["Ga", "8f", 0.1521, 0.4316, 0.25], ["C", "4c", 0.25, 0.25, 0], ["C", "8f", 0.0819, 0.2544, 0.5]], "relaxed_in": "r²SCAN", "starting_structure": "a calculated one from the Open Quantum Materials Database"}, "values": {"plasma_frequency_eV": 3.68, "rms_fermi_velocity_1e5_m_per_s": 3.74, "resistivity_times_mean_free_path_1e-16_ohm_m2": 14.8, "lowest_plasma_frequency_eV": 2.14, "highest_plasma_frequency_eV": 4.31, "resistivity_times_mean_free_path_along_best_axis_1e-16_ohm_m2": 11.3, "resistivity_times_mean_free_path_along_worst_axis_1e-16_ohm_m2": 33.8}, "ground_state": {"method": "r²SCAN", "program": "dft", "energy_above_hull_meV_per_atom": 11, "magnetic_order": "none"}, "notes_on_the_results": {"notes": ["The plasma frequency is 4.31 eV along a, 4.18 along b and 2.14 normal to the ab plane, with a root mean square of 3.68. On their own k-mesh, these sums have 0.50 states per eV and atom at the Fermi level.", "The resistivity times λ is 11.3 × 10⁻¹⁶ Ω m² along a, 11.8 along b and 33.8 normal to the ab plane, with a harmonic mean of 14.8."]}, "run_times": {"this_property": ["r²SCAN single point with band energies, 13 runs (24 atoms, 180 k-points): from 24 s (bands at 198 k-points) to 99 s (bands at 705 k-points) on 16 vCPUs, summing to 12 min.", "BoltzTraP2, band interpolation and Boltzmann transport, 4 runs (24 atoms, 9 bands): from 4 s (70 irreducible k-points) to 11 s (1,411 irreducible k-points) on 4 vCPUs (AMD EPYC), summing to 24 s.", "BoltzTraP2, band interpolation and Boltzmann transport (24 atoms, 9 bands, 4,016 irreducible k-points): 37 s on 32 vCPUs (AMD EPYC).", "Together these used 3.6 vCPU-hours."]}}